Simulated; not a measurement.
{"formula": "Ba4Ga6O12S", "space_group": "I-43m", "property": "orbital make-up of the electronic states", "method": {"name": "r²SCAN, with Löwdin's projections of the states", "program": "our DFT code", "known_error": "In our tests on 61 crystals, our DFT code and VASP agreed within 0.05 eV on a centre and 1 point on a share nine times in ten, but another choice of orbitals often changes a share by 10 to 60% of itself, and typically moves a centre by 0.1 eV, or by 0.3 for an early metal's d and 0.7 for a metal's p."}, "notes": ["Our DFT code projects the states on free atoms' orbitals, made orthogonal by Löwdin's method, and our own script averages over energy, so counts and shares are approximate.", "A shell's centre is the mean energy of the middle 80% of its filled states, over all its element's atoms, and its marks are the means around their 10% and 90% points. Its count includes its share of the bonds, so a formally empty shell has one too.", "What a shell has below the lowest energy that is counted, as in the 2s bands of N, O and F, is left out, so its count can be short.", "Energies are from the valence-band top, and states are counted down to −12 eV, or −17 for Ba 5p and Ga 4s. A shell may have gaps between its marks, so its centre is a mean and needn't be a level. Weight in a distant band can pull a mark far out, and the centre too.", "The shares of the highest filled and the lowest empty state are means over any states that are degenerate with them. Those within 0.3 eV can differ, since a flatter band nearby can outweigh that state.", "The empty d shell of Ba is projected on for the shares, and not for the counts.", "The d shell of Ba is wide enough to take in part of the neighbours' states, so its weight in the filled states can be too high.", "These states are calculated without spin–orbit coupling, which would split Ba 5p.", "The remaining notes are on the crystal's structure and ground state.", "The gap in r²SCAN is typically 20 to 30% too narrow, by our tests."], "caution": "Some of these results are doubtful; see the notes after them.", "structure": {"cell": {"a": 9.729}, "sites": [["Ba", "8c", 0.1849, 0.1849, 0.1849], ["Ga", "12d", 0.25, 0.5, 0], ["O", "24g", 0.1577, 0.1577, 0.4543], ["S", "2a", 0, 0, 0]], "relaxed_in": "r²SCAN", "starting_structure": "a calculated one from the Open Quantum Materials Database"}, "values": {"filled_shells": {"Ba 5p": {"electrons_per_atom": 5.9, "centre_eV": -11.13, "lower_mark_eV": -11.4, "upper_mark_eV": -10.5}, "Ga 4s": {"electrons_per_atom": 0.5, "centre_eV": -6.16, "lower_mark_eV": -8.2, "upper_mark_eV": -3.9}, "Ga 4p": {"electrons_per_atom": 0.8, "centre_eV": -3.62, "lower_mark_eV": -5.5, "upper_mark_eV": -2.2}, "O 2p": {"electrons_per_atom": 5.1, "centre_eV": -2.49, "lower_mark_eV": -5.4, "upper_mark_eV": -1.4}, "S 3p": {"electrons_per_atom": 5.4, "centre_eV": -0.04, "lower_mark_eV": -0.2, "upper_mark_eV": 0.0}}, "shares_within_0.3_eV_of_the_valence_band_top_percent": {"S 3p": 79, "Ba 5d": 12, "O 2p": 3, "the rest": 6}, "shares_within_0.3_eV_of_the_conduction_band_bottom_percent": {"Ga 4s": 15, "O 2p": 7, "Ga 4p": 1, "S 3p": 1, "the rest": 77}, "shares_of_the_highest_filled_state_percent": {"S 3p": 83, "Ba 5d": 11, "O 2p": 1, "the rest": 5}, "shares_of_the_lowest_empty_state_percent": {"Ga 4s": 14, "O 2p": 5, "the rest": 81}}, "ground_state": {"method": "r²SCAN", "program": "our DFT code", "energy_above_hull_meV_per_atom": 40, "magnetic_order": "none"}, "notes_on_the_results": {"notes": ["The highest energy at which Ba 5p holds most of the states is −10.94 eV, and the next band begins 1.60 eV above that.", "The rest of the states lies in shells that aren't named, such as most elements' outer s, or in no orbital, as between the atoms. At the conduction-band bottom it is so large that the named shells are a poor description. Most metals' empty p shells aren't projected on, so their neighbours' counts and shares take in part of that weight."]}, "run_times": {"this_property": ["Our DFT code, r²SCAN single point with density of states, 2 runs (23 atoms, 4×4×4 k-mesh, 8×8×8 k-mesh for the density of states): 27 to 32 s each on 16 vCPUs (AMD EPYC).", "Of these, the runs added for the analysis of the shells (methods run: r²SCAN) used 7.2 vCPU-minutes.", "Of these, the runs added for the analysis of the band edges (methods run: r²SCAN) used 8.5 vCPU-minutes.", "A calculation may also rest on runs that weren't added for it."]}}